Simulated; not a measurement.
{"formula": "CsAgHfCl6", "space_group": "P-31c", "property": "band gap", "method": {"name": "HSE06, without phonons or spin–orbit coupling, but for the values that name the coupling", "program": "dft"}, "notes": ["The change that spin–orbit coupling makes to the gap is from HSE06 made self-consistent with it."], "structure": {"cell": {"a": 6.801, "c": 15.08}, "sites": [["Cs", "2b", 0, 0, 0], ["Ag", "2c", "1/3", "2/3", 0.25], ["Hf", "2d", "2/3", "1/3", 0.25], ["Cl", "12i", 0.0313, 0.3831, 0.6547]], "relaxed_in": "r²SCAN+rVV10", "starting_structure": "a calculated one from the Alexandria database"}, "values": {"band_gap_eV": 4.43, "gap_type": "direct", "valence_top_at": "Γ", "conduction_bottom_at": "Γ", "least_direct_gap_eV": 4.43, "band_gap_with_spin_orbit_eV": 4.37, "least_direct_gap_with_spin_orbit_eV": 4.37}, "ground_state": {"method": "r²SCAN+rVV10", "program": "dft", "energy_above_hull_meV_per_atom": 63, "band_gap_eV": 3.27, "band_gap_with_spin_orbit_eV": 3.19, "magnetic_order": "none"}, "notes_on_the_results": {"on_the_method": {"known_error": "In our tests on ten ionic halides to which it gave 4 to 6 eV, HSE06 was 1.1 to 2.6 eV narrower than the measured band gap."}}, "run_times": {"this_property": ["HSE06 single point with band energies (18 atoms, 12 k-points, bands at 3 k-points): 48 s on 16 vCPUs (Intel Xeon).", "HSE06 single point (18 atoms, 12 k-points): 21 s on 16 vCPUs (Intel Xeon).", "HSE06+SOC single point (18 atoms, 12 k-points): 78 s on 32 vCPUs (Intel Xeon).", "Together these used 60 vCPU-minutes."]}}